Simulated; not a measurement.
{"formula": "Ba2PtRhN2", "space_group": "Pmmm", "property": "electric field gradients and quadrupole couplings", "method": {"name": "r²SCAN", "program": "dft", "known_error": "In our tests on 74 crystals, 83 quadrupole couplings of various elements lay typically 10% from the measured ones, and within 25% four times in five, though small ones can be far off."}, "notes": ["The gradients are for atoms at rest. Vzz is the tensor's principal value of largest size. A coupling is the size of eQVzz/h, for the isotope's tabulated quadrupole moment Q (Stone, IAEA, INDC(NDS)-0833, 2021). A site's number counts its element's sites in the structure's order.", "Spin–orbit coupling is left out, which can move the gradients at and beside Pt. In our tests it moved some heavy elements' by next to nothing, and Bi's in Bi₂Se₃ by over half."], "caution": "Some of these results are doubtful; see the notes after them.", "structure": {"cell": {"a": 3.817, "b": 3.83, "c": 8.534}, "sites": [["Ba", "2q", 0, 0, 0.2559], ["Pt", "1f", 0.5, 0.5, 0], ["Rh", "1h", 0.5, 0.5, 0.5], ["N", "1b", 0.5, 0, 0], ["N", "1g", 0, 0.5, 0.5]], "relaxed_in": "r²SCAN", "starting_structure": "a calculated one from the Open Quantum Materials Database"}, "values": {"sites": {"Ba": {"Vzz_1e21_V_per_m2": -14.9, "asymmetry": 0.01, "isotope": "137Ba", "quadrupole_coupling_size_MHz": 85.2, "highest_NQR_line_MHz": 42.6}, "Pt": {"Vzz_1e21_V_per_m2": null}, "Rh": {"Vzz_1e21_V_per_m2": -14.3, "asymmetry": 0.18}, "N1": {"Vzz_1e21_V_per_m2": -1.2, "asymmetry": 0.02, "Vzz_axis": "along b (towards a neighbouring Pt)", "isotope": "14N", "quadrupole_coupling_size_MHz": 0.595, "highest_NQR_line_MHz": 0.45}, "N2": {"Vzz_1e21_V_per_m2": -4.2, "asymmetry": 0.0, "Vzz_axis": "along a (towards a neighbouring Rh)", "isotope": "14N", "quadrupole_coupling_size_MHz": 2.07, "highest_NQR_line_MHz": 1.56}}}, "ground_state": {"method": "r²SCAN", "program": "dft", "energy_above_hull_meV_per_atom": 7, "magnetic_order": "none"}, "notes_on_the_results": {"notes": ["In 10²¹ V/m², Vzz comes out as −44.9 (asymmetry 0.00) at Pt. That isn't given as a value, since it's what is left of large parts that cancel, on which our codes have disagreed.", "At N1, a coarser mesh of k-points changes the gradient by 10%.", "By Löwdin's projections, N1's p orbital along the axis of Vzz holds 1.42 electrons, and the two across it 1.36 each on average; N2's p orbital along the axis of Vzz holds 1.46 electrons, and the two across it 1.30 each on average. These counts move charge from anions to cations, so they compare only between sites with like neighbours, and to about 0.03 electron. In our tests an imbalance of under 0.2 electron followed the gradient poorly.", "At Ba and Rh, a coarser mesh of k-points may change the gradient by up to a quarter, or by 0.04 × 10²¹ V/m² where it is small."]}, "run_times": {"this_property": ["r²SCAN single point with electric field gradients (6 atoms, 3,136 k-points): 19 s on 16 vCPUs (AMD EPYC).", "r²SCAN single point with electric field gradients (6 atoms, 1,440 k-points): 31 s on 4 vCPUs (AMD EPYC).", "r²SCAN single point (6 atoms, 648 k-points): 22 s on 4 vCPUs (AMD EPYC).", "Together these used 8.6 vCPU-minutes."]}}